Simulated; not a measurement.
{"formula": "HfZr2N3", "space_group": "Immm", "property": "Bader charges", "method": {"name": "r²SCAN, with Bader's analysis of the density", "program": "our DFT code", "known_error": "In our tests on over 100 crystals, our DFT code's and VASP's mean charges of an element differed by 0.01 e in the median, and by about 0.3 e at most, in perchlorates, where our DFT code's match a calculation with all the electrons."}, "notes": ["A Bader charge is not an oxidation state: in a salt it's usually smaller, and in an alloy it also counts how the atoms share the space.", "Our own script averages the atoms' charges, and gives any maximum of the density on a bond between two like atoms of a non-metal or metalloid to those atoms.", "Electrons between the atoms, as in an electride, count as an atom's unless the density has a maximum there.", "The values leave out spin–orbit coupling."], "values": {"mean_charges_e": {"Hf": 2.12, "Zr": 1.93, "N": -1.99}, "mean_basin_volumes_Å3": {"Hf": 11.0, "Zr": 11.6, "N": 12.4}}, "structure": {"cell": {"a": 3.225, "b": 4.563, "c": 9.709}, "sites": [["Hf", "2a", 0, 0, 0], ["Zr", "4i", 0, 0, 0.3315], ["N", "2d", 0.5, 0, 0.5], ["N", "4j", 0.5, 0, 0.1608]], "relaxed_in": "r²SCAN", "starting_structure": "a calculated one from the Alexandria database"}, "ground_state": {"method": "r²SCAN", "program": "our DFT code", "energy_above_hull_meV_per_atom": 40, "magnetic_order": "none"}, "run_times": {"this_property": ["Our DFT code, r²SCAN single point with Bader charges (6 atoms, 1,125 k-points): 17 s on 4 vCPUs (AMD EPYC)."]}}